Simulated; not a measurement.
{"formula": "NbV2Se2S4", "space_group": "P3m1", "property": "orbital make-up of the electronic states", "method": {"name": "r²SCAN+rVV10, with Löwdin's projections of the states", "program": "our DFT code", "known_error": "In our tests on 61 crystals, our DFT code and VASP agreed within 0.05 eV on a centre and 1 point on a share nine times in ten, but another choice of orbitals often changes a share by 10 to 60% of itself, and typically moves a centre by 0.1 eV, or by 0.3 for an early metal's d and 0.7 for a metal's p."}, "notes": ["Our DFT code projects the states on free atoms' orbitals, made orthogonal by Löwdin's method, and our own script averages over energy, so counts and shares are approximate.", "A shell's centre is the mean energy of the middle 80% of its filled states, over all its element's atoms, and its marks are the means around their 10% and 90% points. Its count includes its share of the bonds, so a formally empty shell has one too.", "Energies are from the Fermi level, and states are counted down to −17 eV. A shell may have gaps between its marks, so its centre is a mean and needn't be a level. Weight in a distant band can pull a mark far out, and the centre too.", "Densities of states are of both spins, and are converged to about 5%, except beside narrow peaks and in dips. Those at the Fermi level are averaged over about 0.1 eV, so beside a steep edge they take in its tail.", "The rest of the states lies in shells that aren't named, such as most elements' outer s, or in no orbital, as between the atoms. Most metals' empty p shells aren't projected on, so their neighbours' counts and shares take in part of that weight.", "These states are calculated without spin–orbit coupling, which would split Se 4p.", "The remaining notes are on the crystal's structure and ground state.", "Without a U, r²SCAN+rVV10 can turn an insulating sulfide or selenide with moments into a metal, as r²SCAN did GaV₄S₈ in our tests, though most such metals had no gap in HSE06 either.", "r²SCAN+rVV10 can give a metal moments that are too large, or that the real one lacks, and can choose the wrong order."], "caution": "The crystal's structure or ground state is in some doubt; see the notes after the results.", "values": {"filled_shells": {"Nb 4d": {"electrons_per_atom": 4.1, "centre_eV": null, "lower_mark_eV": null, "upper_mark_eV": -0.6}, "V 3d": {"electrons_per_atom": 3.7, "centre_eV": -2.75, "lower_mark_eV": -6.6, "upper_mark_eV": -1.0}, "Se 4p": {"electrons_per_atom": 4.2, "centre_eV": -2.88, "lower_mark_eV": -5.1, "upper_mark_eV": -0.8}, "S 3p": {"electrons_per_atom": 4.4, "centre_eV": -3.38, "lower_mark_eV": -5.4, "upper_mark_eV": -1.4}}, "states_at_the_fermi_level_per_eV_per_atom": 0.18, "mean_states_per_eV_per_atom_in_ranges_from_the_fermi_level": {"−1.5 to 0 eV": 0.58, "−0.3 to 0 eV": 0.15, "0 to 0.3 eV": 0.56, "0 to 1.5 eV": 0.49}, "shares_at_the_fermi_level_percent": {"V 3d": 44, "Nb 4d": 32, "Se 4p": 13, "S 3p": 7, "the rest": 5}, "states_at_the_fermi_level_per_eV_per_atom_of_its_element": {"Nb 4d": 0.5, "V 3d": 0.34, "Se 4p": 0.1, "S 3p": 0.026}}, "structure": {"cell": {"a": 3.285, "c": 19.127}, "sites": [["Nb", "1a", 0, 0, 0], ["V", "1a", 0, 0, 0.3572], ["V", "1b", "1/3", "2/3", 0.6706], ["Se", "1b", "1/3", "2/3", 0.0907], ["Se", "1b", "1/3", "2/3", 0.9094], ["S", "1a", 0, 0, 0.5946], ["S", "1a", 0, 0, 0.7466], ["S", "1b", "1/3", "2/3", 0.2812], ["S", "1b", "1/3", "2/3", 0.4334]], "relaxed_in": "r²SCAN+rVV10", "starting_structure": "a calculated one from the Alexandria database"}, "ground_state": {"method": "r²SCAN+rVV10", "program": "our DFT code", "energy_above_hull_meV_per_atom": 115, "magnetic_order": "ferrimagnetic", "kind_of_order_is_decided_in_this_method": false}, "notes_on_the_results": {"notes": ["Part of Nb 4d lies far down, among the s bands, which pull its lower mark down to −8.4 eV, and can pull its centre too, which comes out at −2.81 eV, so neither is given as a value.", "Within 1.5 eV of the Fermi level the density of states, per eV and atom and averaged over about 0.1 eV, is highest (1.18) at −1.45 eV. It stays above half of that from −1.73 to −0.88 eV, which reaches beyond those 1.5 eV. Within 1.5 eV of the Fermi level it is lowest (0.14) at −0.10 eV.", "The remaining notes are on the crystal's structure and ground state.", "The magnetic order is undecided, since the lowest states are too close to rank with confidence."]}, "run_times": {"this_property": ["Our DFT code, r²SCAN+rVV10 single point with density of states (9 atoms, 432 k-points, 2,116-point k-mesh for the density of states, spin-polarised): 62 s on 16 vCPUs (AMD EPYC)."]}}